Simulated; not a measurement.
{"formula": "AgSn3Se6", "space_group": "R3", "property": "orbital make-up of the electronic states", "method": {"name": "r²SCAN+rVV10, with Löwdin's projections of the states", "program": "our DFT code", "known_error": "In our tests on 61 crystals, our DFT code and VASP agreed within 0.05 eV on a centre and 1 point on a share nine times in ten, but another choice of orbitals often changes a share by 10 to 60% of itself, and typically moves a centre by 0.1 eV, or by 0.3 for an early metal's d and 0.7 for a metal's p."}, "notes": ["Our DFT code projects the states on free atoms' orbitals, made orthogonal by Löwdin's method, and our own script averages over energy, so counts and shares are approximate.", "A shell's centre is the mean energy of the middle 80% of its filled states, over all its element's atoms, and its marks are the means around their 10% and 90% points. Its count includes its share of the bonds, so a formally empty shell has one too.", "Energies are from the Fermi level, and states are counted down to −12 eV, or −17 for Sn 5s, Sn 5p and Se 4p. A shell may have gaps between its marks, so its centre is a mean and needn't be a level. Weight in a distant band can pull a mark far out, and the centre too.", "Densities of states are of both spins, and are converged to about 5%, except beside narrow peaks and in dips. Those at the Fermi level are averaged over about 0.1 eV, so beside a steep edge they take in its tail.", "The rest of the states lies in shells that aren't named, such as most elements' outer s, or in no orbital, as between the atoms. Most metals' empty p shells aren't projected on, so their neighbours' counts and shares take in part of that weight.", "These states are calculated without spin–orbit coupling, which would split Se 4p and Sn 5p."], "structure": {"cell": {"a": 6.88, "c": 18.885}, "sites": [["Ag", "3a", 0, 0, 0], ["Sn", "3a", 0, 0, 0.2208], ["Sn", "3a", 0, 0, 0.4195], ["Sn", "3a", 0, 0, 0.7436], ["Se", "9b", 0.0113, 0.3744, 0.9973], ["Se", "9b", 0.0416, 0.6974, 0.5016]], "relaxed_in": "r²SCAN+rVV10", "starting_structure": "a calculated one from the Alexandria database"}, "values": {"filled_shells": {"Ag 4d": {"electrons_per_atom": 9.8, "centre_eV": -3.77, "lower_mark_eV": -4.8, "upper_mark_eV": -2.1}, "Sn 5s": {"electrons_per_atom": 1.4, "centre_eV": -7.7, "lower_mark_eV": -12.8, "upper_mark_eV": -2.9}, "Sn 5p": {"electrons_per_atom": 2.0, "centre_eV": null, "lower_mark_eV": null, "upper_mark_eV": -2.2}, "Se 4p": {"electrons_per_atom": 4.5, "centre_eV": -2.88, "lower_mark_eV": -6.1, "upper_mark_eV": -1.1}}, "states_at_the_fermi_level_per_eV_per_atom": 0.56, "mean_states_per_eV_per_atom_in_ranges_from_the_fermi_level": {"−1.5 to 0 eV": 0.51, "−0.3 to 0 eV": 0.3, "0 to 0.3 eV": 0.33, "0 to 1.5 eV": 0.31}, "shares_at_the_fermi_level_percent": {"Se 4p": 65, "Sn 5s": 23, "Sn 5p": 6, "Ag 4d": 2, "the rest": 5}, "states_at_the_fermi_level_per_eV_per_atom_of_its_element": {"Ag 4d": 0.11, "Sn 5s": 0.42, "Sn 5p": 0.12, "Se 4p": 0.6}}, "ground_state": {"method": "r²SCAN+rVV10", "program": "our DFT code", "energy_above_hull_meV_per_atom": 94, "magnetic_order": "none"}, "notes_on_the_results": {"notes": ["Part of Sn 5p lies far down, among the s bands, which pull its lower mark down to −13.5 eV, and can pull its centre too, which comes out at −5.61 eV, so neither is given as a value.", "Within 1.5 eV of the Fermi level the density of states, per eV and atom and averaged over about 0.1 eV, is highest (1.20) at −1.20 eV. It stays above half of that from −2.38 to −0.93 eV, which reaches beyond those 1.5 eV. Within 1.5 eV of the Fermi level it is lowest (0.021) at +0.35 eV."]}, "run_times": {"this_property": ["Our DFT code, r²SCAN+rVV10 single point with density of states (10 atoms, 6×6×6 k-mesh, 12×12×12 k-mesh for the density of states): 66 s on 16 vCPUs (AMD EPYC)."]}}